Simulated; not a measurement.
{"property": "binding energies and charge levels of a defect pair", "host": "wurtzite GaN", "formula": "GaN", "space_group": "P6_3mc", "defect": "Fe on a site of Ga next to an interstitial N", "symbol": "Fe_Ga–N_i", "method": "The defects' values and the gaps are calculated by DFT, and not measured. The main ones are the hybrid HSE06's, with r²SCAN's beside them where those were obtained. The program is the DFT code, a plane-wave PAW code, at 420 eV, with one mean-value k-point in each supercell. In every functional the cell is held at r²SCAN's lattice, and the host's sites and the distances between them are r²SCAN's. At each charge r²SCAN relaxed many starts in the small cell (sites, bonds made or broken, spins and random moves), and the best of those in the main cell. HSE06 then relaxed the best few at the charges that might be stable, with further starts where a carrier might settle on one atom. Charged cells have Kumagai and Oba's correction (Phys. Rev. B 89, 195205), by our own code, with the static permittivity. Band edges are the perfect crystal's in the same functional, a hybrid's from a coarse mesh plus r²SCAN's change to a fine one, and they aren't shifted to the measured gap. As a check of the size, r²SCAN's lowest structures were relaxed again in the large cell. There is no spin–orbit coupling, dispersion term or vibrational energy. Each run's spin is collinear and fixed. Open shells with no net spin were tried only on dangling bonds in a covalent crystal, or where some moments had turned over by themselves. Holes on separate anions were mostly tried only with parallel spins, so their net spin is undecided.", "known_error": "Against 60 measured levels of pairs, most of them in Si and none a deep one in an oxide, this method's HSE06 missed by 0.09 eV on average and by at most 0.42, so close levels or spins may be in the wrong order, and 14 of the 60 came out metastable or at or beyond a band's edge. Against 18 measured binding energies HSE06 missed by 0.21 eV on average and by at most 0.74, nearly always binding too strongly. Other functionals' values weren't checked against measurements. Levels in wide-gap oxides and nitrides are probably less sure, since they move with the share of exact exchange. The large cell moved about 95% of r²SCAN's levels and bindings by 0.09 eV or less, though it tends to move a layered host's further. Searching 61 defects again, with three times the random moves, found a lower state in HSE06 for 5 of them, by 0.2 to 0.5 eV, and at 7 of 183 stable charges.", "definitions": "The two parts are nearest neighbours of their kinds of site, and an interstitial lies beside its partner or on an atom beside it. A binding energy is the separate parts' energy less the pair's, so it's positive where they attract. At a fixed charge the parts share it in the cheapest way that their counted states allow, which may leave a hole (h⁺) or an electron (e⁻) to the crystal. At a given Fermi level each has its own stable charge, and electrons come and go at that level. A neutral defect is the lowest of its neutral state and its charged ones with their carriers given to the crystal, at the band's edge or self-trapped. Each charge has the lowest sites, shape and spin that were found for it, so a level may join states on unlike sites. Levels are thermodynamic. Stable charges, structures and unlabelled values are HSE06's. A level at or just beyond an edge is of a localised state, and may lie inside the real gap, above all where HSE06's is too narrow. Another functional's values are for the same charges, from its own valence band, and may lie outside its own gap. They're left out where no such state was obtained in it, or its lowest isn't counted. A state isn't counted if a carrier has over 30% of its weight spread on the far half of the atoms, so shallow, hydrogen-like levels are missing, and such a donor or acceptor shows as charged across the gap. Nor is one in which the host breaks down at an extreme charge, by joining its anions with more holes than the parts bring or by further atoms leaving their sites, though most that have a milder charge's shape do count, as do most pairs with v_O at +2. Such states weren't searched in full. A state's energy is its cell's less the perfect cell's, with its electrons exchanged at the valence band's top and no reservoir for its atoms. Its nearest atoms are in Å from its middle. An atom's moment is the spin in its share of the cell, which can be a neighbour's dangling bond's. A small v is a vacancy.", "notes_with_values_in_HSE06_unless_they_name_another_method": [], "band_gap_eV": {"HSE06": 3.2, "r2SCAN": 2.35}, "binding_energies": {"at_fixed_charge": [{"reaction": "Fe_Ga(0) + N_i(+2) → Fe_Ga–N_i(+2)", "binding_eV": {"HSE06": 0.58, "r2SCAN": 0.95, "r2SCAN_in_the_large_cell": 0.95}}, {"reaction": "Fe_Ga(0) + N_i(+1) → Fe_Ga–N_i(+1)", "binding_eV": {"HSE06": 0.64, "r2SCAN": 0.95, "r2SCAN_in_the_large_cell": 0.94}}, {"reaction": "Fe_Ga(0) + N_i(0) → Fe_Ga–N_i(0)", "binding_eV": {"HSE06": 1.05, "r2SCAN": 1.39, "r2SCAN_in_the_large_cell": 1.38}}, {"reaction": "Fe_Ga(0) + N_i(-1) → Fe_Ga–N_i(-1)", "binding_eV": {"HSE06": 1.05, "r2SCAN": 1.11, "r2SCAN_in_the_large_cell": 1.12}}], "by_fermi_level_in_HSE06": [{"fermi_level": "the valence band's top", "reaction": "Fe_Ga(0) + N_i(+3) + e⁻ → Fe_Ga–N_i(+2)", "binding_eV": {"HSE06": 0.56}}, {"fermi_level": "mid-gap", "reaction": "Fe_Ga(0) + N_i(+1) + e⁻ → Fe_Ga–N_i(0)", "binding_eV": {"HSE06": 0.65}}, {"fermi_level": "the conduction band's bottom", "reaction": "Fe_Ga(-1) + N_i(-1) → Fe_Ga–N_i(-1) + e⁻", "binding_eV": {"HSE06": 0.6}}], "between_neutral_defects_in_HSE06": {"binding_eV": {"HSE06": 1.05}, "with_their_carriers_in_the_crystal": []}}, "stable_charges_in_HSE06": [2, 1, 0, -1], "charge_transition_levels": [{"transition": "(+2/+1)", "above_valence_band_eV": {"HSE06": 0.28, "r2SCAN": -0.16, "r2SCAN_in_the_large_cell": -0.16}, "below_conduction_band_in_HSE06_eV": 2.92}, {"transition": "(+1/0)", "above_valence_band_eV": {"HSE06": 1.58, "r2SCAN": 1.03, "r2SCAN_in_the_large_cell": 1.04}, "below_conduction_band_in_HSE06_eV": 1.61}, {"transition": "(0/-1)", "above_valence_band_eV": {"HSE06": 2.6, "r2SCAN": 2.33, "r2SCAN_in_the_large_cell": 2.32}, "below_conduction_band_in_HSE06_eV": 0.6}], "parts_alone": {"Fe_Ga": {"stable_charges_in_HSE06": [0, -1], "charge_transition_levels": [{"transition": "(0/-1)", "above_valence_band_eV": {"HSE06": 2.75, "r2SCAN": 2.51, "r2SCAN_in_the_large_cell": 2.51}, "below_conduction_band_in_HSE06_eV": 0.45}]}, "N_i": {"stable_charges_in_HSE06": [3, 2, 1, 0, -1], "charge_transition_levels": [{"transition": "(+3/+2)", "above_valence_band_eV": {"HSE06": 0.02, "r2SCAN": -0.53, "r2SCAN_in_the_large_cell": -0.51}, "below_conduction_band_in_HSE06_eV": 3.18}, {"transition": "(+2/+1)", "above_valence_band_eV": {"HSE06": 0.33, "r2SCAN": -0.17, "r2SCAN_in_the_large_cell": -0.16}, "below_conduction_band_in_HSE06_eV": 2.86}, {"transition": "(+1/0)", "above_valence_band_eV": {"HSE06": 1.99, "r2SCAN": 1.48, "r2SCAN_in_the_large_cell": 1.48}, "below_conduction_band_in_HSE06_eV": 1.2}, {"transition": "(0/-1)", "above_valence_band_eV": {"HSE06": 2.6, "r2SCAN": 2.05, "r2SCAN_in_the_large_cell": 2.05}, "below_conduction_band_in_HSE06_eV": 0.6}]}}, "states": [{"method": "HSE06", "charge": 4, "stable_for_fermi_levels_eV": null, "net_spin_μB": 4, "structure": "One N lies 0.89 Å from a 4-fold site of Ga, with 2 N at 1.24 to 1.27 Å and 1 Fe at 1.84 Å. One Fe lies between the sites, with 5 N at 1.84 to 2.06 Å and 2 Ga at 2.60 Å. Those two atoms are 1.84 Å apart. Of the host's other atoms, these have drawn apart: Ga–N from 1.95 to 2.98 Å. Its largest moments, in μB, are 3.50 on Fe, 0.22 on N, 0.22 on N, -0.10 on N and -0.10 on N.", "energy_eV": {"HSE06": -1075.509}, "of_which_Kumagai_Oba_correction_eV": 2.78}, {"method": "HSE06", "charge": 3, "stable_for_fermi_levels_eV": null, "net_spin_μB": 3, "structure": "One Fe lies on a 4-fold site of Ga, with 5 N at 1.87 to 2.02 Å. One N lies 0.66 Å from a 4-fold site of N, with 1 N at 1.16 Å, 1 Fe at 1.96 Å and 1 Ga at 2.03 Å. Those two atoms are 1.96 Å apart. Of the host's other atoms, these have drawn apart: Ga–N from 1.95 to 3.02 Å. Its largest moments, in μB, are 3.40 on Fe, -0.14 on N and -0.14 on N.", "energy_eV": {"HSE06": -1075.7}, "of_which_Kumagai_Oba_correction_eV": 1.623}, {"method": "HSE06", "charge": 2, "stable_for_fermi_levels_eV": [0.0, 0.28], "net_spin_μB": 4, "structure": "One Fe lies on a 4-fold site of Ga, with 5 N at 1.93 to 2.03 Å. One N lies 0.67 Å from a 4-fold site of N, with 1 N at 1.16 Å, 1 Fe at 1.95 Å and 1 Ga at 2.00 Å. Those two atoms are 1.95 Å apart. Of the host's other atoms, these have drawn apart: Ga–N from 1.95 to 2.99 Å. Its largest moments, in μB, are 3.79 on Fe, -0.19 on N, 0.18 on N, 0.17 on N, -0.16 on N and 0.11 on N.", "energy_eV": {"HSE06": -1076.427}, "of_which_Kumagai_Oba_correction_eV": 0.783, "nearest_atoms": ["Fe 0.66 0.70 0.16", "N -0.66 -0.70 -0.16", "N -1.04 0.19 -0.82", "N 0.54 2.50 -0.53", "N 2.13 -0.34 -0.54", "N 0.50 0.60 2.09", "Ga -1.08 -2.60 0.27"], "next_state_found": {"method": "HSE06", "higher_by_eV": {"HSE06": 0.16}, "net_spin_μB": 4, "structure": "One Fe lies on a 4-fold site of Ga, with 5 N at 1.93 to 2.07 Å. One N lies 0.64 Å from a 4-fold site of N, with 1 N at 1.16 Å, 1 Fe at 2.07 Å and 2 Ga at 2.23 to 2.28 Å. Those two atoms are 2.07 Å apart. Of the host's other atoms, these have drawn apart: N–Ga from 1.95 to 2.80 Å and N–Ga from 1.95 to 2.83 Å. Its largest moments, in μB, are 3.81 on Fe, -0.20 on N, -0.19 on N, 0.18 on N, 0.17 on N and 0.11 on N."}}, {"method": "HSE06", "charge": 1, "stable_for_fermi_levels_eV": [0.28, 1.58], "net_spin_μB": 3, "structure": "One Fe lies on a 4-fold site of Ga, with 5 N at 1.86 to 2.21 Å. One N lies 0.70 Å from a 4-fold site of N, with 1 N at 1.24 Å, 1 Fe at 1.86 Å and 1 Ga at 1.94 Å. Those two atoms are 1.86 Å apart. Of the host's other atoms, these have drawn apart: Ga–N from 1.95 to 2.89 Å. Its largest moments, in μB, are 3.80 on Fe, -0.64 on N, -0.50 on N, 0.15 on N, 0.15 on N and 0.12 on N. With opposed moments it may be a broken-symmetry stand-in, in which case the true spin state and the gaps to other spins may differ.", "energy_eV": {"HSE06": -1076.15}, "of_which_Kumagai_Oba_correction_eV": 0.237, "nearest_atoms": ["N 0.25 -0.15 0.88", "Fe -0.25 0.15 -0.88", "N -0.77 0.45 1.25", "Ga 1.66 -0.96 1.95", "N -1.89 -0.77 -1.38", "N -0.27 2.03 -1.38", "N 1.37 -0.79 -1.42", "Ga -2.14 -0.84 1.95", "Ga -0.34 2.28 1.95"], "next_state_found": {"method": "HSE06", "higher_by_eV": {"HSE06": 0.17}, "net_spin_μB": 5, "structure": "One Fe lies on a 4-fold site of Ga, with 5 N at 1.90 to 2.02 Å. One N lies 0.73 Å from a 4-fold site of N, with 1 N at 1.25 Å, 1 Fe at 1.90 Å and 1 Ga at 1.91 Å. Those two atoms are 1.90 Å apart. Of the host's other atoms, these have drawn apart: Ga–N from 1.95 to 2.94 Å. Its largest moments, in μB, are 3.73 on Fe, 0.42 on N, 0.17 on N, 0.16 on N, 0.12 on N and 0.10 on N."}}, {"method": "HSE06", "charge": 0, "stable_for_fermi_levels_eV": [1.58, 2.6], "net_spin_μB": 4, "structure": "One Fe lies on a 4-fold site of Ga, with 5 N at 1.77 to 2.06 Å. One N lies 0.81 Å from a 4-fold site of N, with 1 N at 1.31 Å, 1 Fe at 1.77 Å and 1 Ga at 1.86 Å. Those two atoms are 1.76 Å apart. Of the host's other atoms, these have drawn apart: Ga–N from 1.95 to 2.87 Å. Its largest moments, in μB, are 3.54 on Fe, 0.14 on N, 0.12 on N, 0.12 on N and -0.10 on N.", "energy_eV": {"HSE06": -1074.565}, "of_which_Kumagai_Oba_correction_eV": 0, "nearest_atoms": ["N -0.55 0.32 -0.61", "Fe 0.55 -0.32 0.61", "N -1.23 0.71 0.44", "Ga -0.96 0.55 -2.41", "N 2.20 0.59 -0.04", "N 0.58 -2.20 -0.04", "N 0.56 -0.32 2.61", "N 0.66 -0.39 -2.80", "Ga -1.06 2.60 0.75", "Ga -2.79 -0.38 0.75"], "next_state_found": {"method": "HSE06", "higher_by_eV": {"HSE06": 0.07}, "net_spin_μB": 4, "structure": "One Fe lies on a 4-fold site of Ga, with 5 N at 1.81 to 2.09 Å. One N lies 0.81 Å from a 4-fold site of N, with 1 N at 1.32 Å, 1 Fe at 1.81 Å and 1 Ga at 1.87 Å. Those two atoms are 1.81 Å apart. Of the host's other atoms, these have drawn apart: Ga–N from 1.95 to 2.85 Å. Its largest moments, in μB, are 3.71 on Fe, -0.14 on N, 0.14 on N and 0.11 on N."}}, {"method": "HSE06", "charge": -1, "stable_for_fermi_levels_eV": [2.6, 3.2], "net_spin_μB": 3, "structure": "One Fe lies on a 4-fold site of Ga, with 5 N at 1.90 to 2.10 Å. One N lies 0.75 Å from a 4-fold site of N, with 1 N at 1.38 Å, 2 Ga at 1.86 to 2.03 Å and 1 Fe at 1.90 Å. Those two atoms are 1.90 Å apart. Of the host's other atoms, these have drawn apart: Ga–N from 1.95 to 2.90 Å. Its largest moments, in μB, are 3.04 on Fe, -0.13 on N and -0.13 on N.", "energy_eV": {"HSE06": -1071.963}, "of_which_Kumagai_Oba_correction_eV": 0.106, "nearest_atoms": ["N -0.35 0.81 -0.35", "Fe 0.35 -0.81 0.35", "N 1.04 0.81 -0.36", "Ga -1.45 2.01 0.54", "N -1.33 -1.79 -0.18", "N 2.03 -1.79 -0.18", "Ga 0.35 0.99 -2.25", "N 0.34 -0.80 2.45", "N -2.98 1.05 -0.16"], "next_state_found": {"method": "HSE06", "higher_by_eV": {"HSE06": 0.09}, "net_spin_μB": 3, "structure": "One Fe lies on a 4-fold site of Ga, with 5 N at 1.85 to 2.05 Å. One N lies 0.91 Å from a 4-fold site of N, with 1 N at 1.36 Å, 2 Ga at 1.83 to 2.24 Å and 1 Fe at 1.85 Å. Those two atoms are 1.85 Å apart. Of the host's other atoms, these have drawn apart: N–Ga from 1.95 to 2.83 Å. Its largest moments, in μB, are 3.02 on Fe and -0.13 on N."}}], "search": {"charges_tried": [-3, -2, -1, 0, 1, 2, 3, 4, 5], "r2SCAN_relaxations_in_the_small_cell": 646, "r2SCAN_relaxations_in_the_main_cell": 96, "HSE06_relaxations": 35}, "host_crystal": {"lattice": "relaxed in r²SCAN", "primitive_cell_Å": ["3.1830 0.0000 0.0000", "-1.5915 2.7566 0.0000", "0.0000 0.0000 5.1833"], "atoms_Å": ["Ga 0.0000 1.8377 0.0001", "Ga 1.5915 0.9189 2.5917", "N 0.0000 1.8377 1.9530", "N 1.5915 0.9189 4.5447"], "static_permittivity_in_r2SCAN_xx_yy_zz": [9.6, 9.6, 10.6], "supercells": {"small": {"atoms": 72, "nearest_image_Å": 9.9}, "main": {"atoms": 156, "nearest_image_Å": 12.6, "matrix": [[3, -1, 1], [-2, -3, 2], [1, -2, -2]], "k_point": [0.23, 0.27, 0.25]}, "large": {"atoms": 312, "nearest_image_Å": 16.4}}}, "run_times": ["search of many r²SCAN relaxations, four at a time, in the small cell, 13 runs (72 to 73 atoms): 980 to 4,368 s each on 16 vCPUs (AMD EPYC).", "r²SCAN relaxation, in the main cell, 97 runs: 49 to 840 s each on 8 vCPUs (AMD EPYC, Intel Xeon).", "HSE06 band edges, in the primitive cell (4 atoms): 11 s on 32 vCPUs (AMD EPYC).", "r²SCAN band edges, in the primitive cell, 2 runs (4 atoms): 6 to 9 s each on 32 vCPUs (AMD EPYC).", "HSE06 relaxation, in the main cell, 36 runs: 6 to 31 s each on one H100.", "r²SCAN relaxation, in the large cell: 58 s on 32 vCPUs (AMD EPYC).", "r²SCAN relaxation, in the large cell, 4 runs: 9 to 12 s each on one H100."]}